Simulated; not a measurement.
{"formula": "Fe2Mn0.75V0.25Al", "space_group": "I4/mmm", "property": "random alloy", "of": {"alloy": "Fe2Mn1-xVxAl", "x": 0.25}, "method": {"name": "r²SCAN on a special quasirandom cell of 64 atoms, at 0 K and without the entropy of mixing", "program": "The DFT code, and icet 4.0 for the arrangement", "known_error": "We have no test on such alloys, and in our tests on eight alloys of two metals, the mixing energy missed the measured or fitted one by 17 meV per atom on average, and by 48 in Cu–Au."}, "notes": ["In our tests on metals, r²SCAN made strong magnets' moments 14% too large on average, and gave moments to many that have no magnetic order, which can also shift a mixing energy.", "The cell holds only 4 V atoms, so it is a rough stand-in for a random alloy.", "The distances are means over each shared site's 12 nearest atoms in the structure that is given, and leave out any bond that the cell has formed since.", "r²SCAN puts the magnetic metals Cr, Fe and Co too low in energy beside many of their compounds, so one that has been made can seem unstable, most of all where that element is among its competing phases. In our tests, the formation energies of CoSb, Co₂P, Zr₂Co, HfCo₂, FeGe, FeSi and Cr₃Si lay about 0.1 to 0.2 eV per atom above measured ones, but those of Pt's alloys with Cr or Fe (CrPt₃, FePt, FePt₃ and Fe₃Pt) lay about as far below."], "caution": "Some of these results are doubtful; see the notes after them.", "structure": {"cell": {"a": 3.638, "c": 7.744}, "sites": [["Fe", "4d", 0, 0.5, 0.25], [{"Mn": 0.75, "V": 0.25}, "2a", 0, 0, 0], ["Al", "2b", 0, 0, 0.5]], "relaxed_in": "r²SCAN", "starting_structure": "one between the relaxed Fe2MnAl and Fe2VAl, both begun in the structure of Fe2MnAl, which is a calculated one from the Materials Project"}, "values": {"mixing_energy_meV_per_atom": 27.9, "interaction_parameter_eV_per_shared_site": 0.594, "formation_energy_eV_per_atom": -0.115, "net_spin_moment_μB_per_atom": null, "mean_sizes_of_spin_moments_in_atomic_spheres_μB": {"Fe": 2.47, "Mn": 3.22, "V": 0.82}, "density_g_per_cm3": 6.36, "volume_Å3_per_atom": 12.57, "volume_above_vegards_law_percent": 3.0, "mean_lengths_of_the_given_structures_bonds_Å": {"Fe–Mn": 2.66, "Fe–V": 2.65, "Mn–Al": 2.57, "V–Al": 2.59}}, "ground_state": {"method": "r²SCAN", "program": "dft", "energy_above_hull_meV_per_atom": 117}, "notes_on_the_results": {"notes": ["Those differ slightly, which adds to the error of any difference between the runs, and can by itself fail a check.", "The cell didn't keep the structure that is given, since it was strained by 11%, so its values are those of a distorted form.", "The cell has no gap in r²SCAN, so HSE06 wasn't run.", "Fe2VAl relaxes far from this structure, into space group Fm-3m, and the mixing energy and Vegard's law are taken from that form.", "Among measured and predicted phases the hull is of Fe3Al (R-3m) and V3Mn9Al4 (R-3m), and lies 89 meV per atom below those end members.", "The mixing energy takes the end members on the cell's own k-points, and would be 27.9 meV per atom with them on their usual meshes. In our tests on small cells of metals, the k-points left errors of up to 4 meV per atom in the mixing energy.", "The cell's spins were started in the antiferromagnetic order that was found for Fe2MnAl. No other start was tried, so a lower state may exist, and a real alloy's spins may be disordered. The mixing energy is taken from each end member's own lowest state, which for Fe2VAl has no moments.", "The cell's net moment of 0.06 μB per atom doesn't count as a value, since it depends on how this one arrangement shares the atoms between the two directions of spin.", "The structure is the supercell's average, in Fe2MnAl's symmetry, and the atoms lie up to 0.10 Å from its sites. A learned potential took the relaxation's first steps, and DFT finished it.", "The formation energy is relative to ferromagnetic bcc Fe, antiferromagnetic δ-Mn (lower in r²SCAN than its usual form), bcc V and fcc Al."]}, "run_times": {"this_property": ["r²SCAN single point, 24 runs: from 4 s (4 atoms, 1,024 k-points, light settings) to 20 s (8 atoms, 512 k-points, spin-polarised, light settings) on 4 vCPUs, summing to 3.2 min.", "r²SCAN relaxation, 8 runs (spin-polarised): from 9 s (4 atoms, 9×9×9 k-mesh, 6 steps) to 51 s (4 atoms, 16×16×16 k-mesh, 5 steps) on 4 vCPUs, summing to 3.7 min.", "r²SCAN single point, 8 runs (8 atoms, spin-polarised): from 19 s (512 k-points, light settings) to 1.9 min (72 k-points) on 4 vCPUs, summing to 6.3 min.", "r²SCAN single point with band energies (8 atoms, 968 k-points, bands at 205 k-points, spin-polarised): 50 s on 4 vCPUs (AMD EPYC).", "The learned potential PET-OMat, first guess at the structure, which DFT may not use (8 atoms): 8 s on 4 vCPUs (Intel Xeon).", "r²SCAN single point, 54 runs: from 5 s (8 atoms, 192 k-points, light settings) to 30 s (8 atoms, 384 k-points, spin-polarised, light settings) on 4 vCPUs (AMD EPYC), summing to 13 min.", "r²SCAN single point, 10 runs (spin-polarised): from 9 s (16 atoms, 250 k-points, light settings) to 7.0 min (64 atoms, 5×5×5 k-mesh) on 16 vCPUs (AMD EPYC), summing to 8.8 min.", "r²SCAN relaxation, 7 runs (8 atoms): from 8 s (245 k-points, 3 steps) to 35 s (128 k-points, spin-polarised, 10 steps) on 4 vCPUs (AMD EPYC), summing to 1.9 min.", "r²SCAN relaxation, 14 runs: from 9 s (16 atoms, 120 k-points, 4 steps) to 6.7 min (64 atoms, 4×4×4 k-mesh, spin-polarised, 4 steps) on 16 vCPUs (AMD EPYC), summing to 12 min.", "r²SCAN single point with band energies, 2 runs (4 atoms, 8×8×8 k-mesh): 5 s (bands at 25 k-points) and 8 s (bands at 216 k-points) on 4 vCPUs (AMD EPYC).", "The learned potential PET-OMat, relaxations of the shaken end members, with the choice of their supercell (64 atoms): 12 s on 4 vCPUs (Intel Xeon).", "icet and the learned potential PET-OMat, search for a special quasirandom structure, and its relaxation to start DFT from (64 atoms): 59 s on 4 vCPUs (Intel Xeon).", "r²SCAN relaxation, unconverged, 2 runs (64 atoms, 4×4×4 k-mesh, spin-polarised): 17 min (7 steps) and 18 min (6 steps) on 16 vCPUs (AMD EPYC).", "Together these used 17 vCPU-hours.", "Its runs, timed or not, include those on its pure end members."]}}